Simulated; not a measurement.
{"formula": "GdErH2Br4", "space_group": "P-6m2", "property": "magnetic ground state among collinear orders", "method": {"name": "r²SCAN+rVV10", "program": "our DFT code", "known_error": "On compounds whose moments are Gd's in our tests, it told rightly whether a magnet has a net moment or is an antiferromagnet in 74 of 88, and gave a net moment to 14 of the 68 antiferromagnets. Its competing phases and elements may have used any of our builds. Put on one zero, their energies agreed within 0.13 meV per atom in nine of ten, but about one magnetic run in fifty ended in another state."}, "notes": ["The moments are spins alone, and a site's is that within a sphere whose radius is about 0.4 of its atom's shortest bond.", "Er is calculated as trivalent, with its 4f electrons held in the core, so their moment and levels are left out. Its PAW file is pslibrary's, regenerated with an added f projector that was set by agreement with VASP.", "The gap in r²SCAN+rVV10 is usually too narrow, but the 4f levels that are left out, above all Pr's and Tb's, can really lie inside a wide gap, and make the real one narrower still.", "The nearest spins form triangles, whose three spins can't all be opposed. So a non-collinear order, which this search leaves out, may be lower."], "caution": "Some of these results are doubtful; see the notes after them.", "values": {"magnetic_order_without_the_4f_moments_of_Er": "antiferromagnetic", "kind_of_order_is_decided_in_this_method": true, "net_moment_without_the_4f_moments_of_Er_μB_per_formula_unit": 0.0, "site_moments_without_the_4f_moments_of_Er_μB": {"Gd": [6.84, -6.84]}, "list_of_orders": [{"order": "the ground state's order (spins opposed in 2/3 of the Gd–Gd pairs at 3.81 Å, 1/3 at 6.60 Å and all at 13.97 Å)", "energy_meV_per_magnetic_atom": -3.2}, {"order": "spins opposed in 2/3 of the Gd–Gd pairs at 3.81 Å, 2/3 at 6.60 Å and none at 13.97 Å", "energy_meV_per_magnetic_atom": -3.1}, {"order": "spins opposed in 2/3 of the Gd–Gd pairs at 3.81 Å, 2/3 at 6.60 Å and all at 13.97 Å", "energy_meV_per_magnetic_atom": -3.1}, {"order": "spins opposed in none of the Gd–Gd pairs at 3.81 Å, none at 6.60 Å and all at 13.97 Å", "energy_meV_per_magnetic_atom": 0.0}, {"order": "parallel spins", "energy_meV_per_magnetic_atom": 0}]}, "structure": {"cell": {"a": 3.811, "c": 13.971}, "sites": [["Gd", "1a", 0, 0, 0], ["Er", "1b", 0, 0, 0.5], ["H", "1c", "1/3", "2/3", 0], ["H", "1f", "2/3", "1/3", 0.5], ["Br", "2h", "1/3", "2/3", 0.3655], ["Br", "2i", "2/3", "1/3", 0.1386]], "relaxed_in": "r²SCAN+rVV10", "starting_structure": "a calculated one from the Open Quantum Materials Database"}, "ground_state": {"method": "r²SCAN+rVV10", "program": "our DFT code", "energy_above_hull_meV_per_atom": 3}, "notes_on_the_results": {"notes": ["By their coarse meshes of k-points, the list's energies can be several meV off.", "Spins are opposed in 2/3 of the Gd–Gd pairs at 3.81 Å.", "This is the lowest state found from five collinear starts. The list's distances and energies, per Gd, are from rougher runs with fewer k-points, on the structure relaxed from parallel spins. With the full k-points, and relaxed only where that promised a gain, this state lies 3.1 meV per Gd below parallel spins. Relaxing this order promised next to no gain, so its structure is the one to which the parallel start relaxed."]}}